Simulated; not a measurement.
{"formula": "Y2Mg2Ag", "space_group": "I4/mmm", "property": "plasma frequency and Fermi velocity", "method": {"name": "r²SCAN", "program": "The DFT code and BoltzTraP2 26.3.1", "known_error": "In our tests on 28 metals, its plasma frequencies missed the measured ones by 13% in the median and were mostly too high, most of all in the magnets Fe and FeSn, at 1.7 and 2.6 times the measured."}, "notes": ["BoltzTraP2 interpolated the bands from 1003 irreducible k-points. The sums over the Fermi surface are at 300 K, without spin–orbit coupling. The plasma frequency is Drude's, unscreened. All electrons are taken to have one mean free path λ, which isn't calculated. Correlations that make electrons heavier are left out."], "structure": {"cell": {"a": 3.613, "c": 19.429}, "sites": [["Y", "4e", 0, 0, 0.4084], ["Mg", "4e", 0, 0, 0.2068], ["Ag", "2a", 0, 0, 0]], "relaxed_in": "r²SCAN", "starting_structure": "a calculated one from the Alexandria database"}, "values": {"plasma_frequency_eV": 3.87, "rms_fermi_velocity_1e5_m_per_s": 5.21, "resistivity_times_mean_free_path_1e-16_ohm_m2": 18.0, "lowest_plasma_frequency_eV": 3.09, "highest_plasma_frequency_eV": 4.2, "resistivity_times_mean_free_path_along_best_axis_1e-16_ohm_m2": 15.6, "resistivity_times_mean_free_path_along_worst_axis_1e-16_ohm_m2": 26.0}, "ground_state": {"method": "r²SCAN", "program": "dft", "energy_above_hull_meV_per_atom": 48, "magnetic_order": "none"}, "notes_on_the_results": {"notes": ["The plasma frequency is 4.20 eV in the ab plane and 3.09 along c, with a root mean square of 3.87. On their own k-mesh, these sums have 0.53 states per eV and atom at the Fermi level.", "The resistivity times λ is 15.6 × 10⁻¹⁶ Ω m² in the ab plane and 26.0 along c, with a harmonic mean of 18.0."]}, "run_times": {"this_property": ["r²SCAN single point with band energies, 5 runs (5 atoms, 400 k-points): from 8 s (bands at 72 k-points) to 15 s (bands at 320 k-points) on 4 vCPUs (AMD EPYC), summing to 63 s.", "r²SCAN single point with band energies, 2 runs (5 atoms, 400 k-points): 7 s (bands at 456 k-points) and 7 s (bands at 1,003 k-points) on 16 vCPUs (AMD EPYC).", "BoltzTraP2, band interpolation and Boltzmann transport, 4 runs (5 atoms, 5 bands): from 6 s (72 irreducible k-points) to 10 s (1,003 irreducible k-points) on 4 vCPUs (Intel Xeon), summing to 31 s.", "Together these used 10 vCPU-minutes."]}}